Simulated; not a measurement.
{"formula": "CaZrV2O8", "space_group": "I-4m2", "property": "doping limits", "method": {"name": "r²SCAN supercells of the charged native defects, at one k-point, corrected for their size, and set against HSE06's band edges", "program": "VASP 6.6.1, with our DFT code for the band edges and the permittivity, and pydefect 0.10.1 for the correction", "known_error": "Where two crystals' limits differed by 0.75 eV or more, the one with the lower value had reached the higher measured carrier density in 26 of 26 p-type pairs, mostly against three oxides, and 36 of 47 n-type ones, and in wide gaps the limits can be too hopeful by 0.7 eV or more."}, "notes": ["The limits are from vacancies of Ca, Zr, V and O; the vacancy of a whole VO₄ ion; interstitial Ca, Zr, V and O; the antisites O on Ca, O on Zr, O on V, Ca on O, Zr on O, Zr on Ca, V on O, V on Ca, V on Zr, Ca on Zr, Ca on V and Zr on V. Net charges are in brackets, with any spin. With its electrons paired, each is taken at its usual charges, or, if it has none, at growing charges of both signs, up to one that is too great for it, and beyond 4 only as far as its ions' full charges lead. Unpaired electrons are tried where one of those states has a level for them. A listed state needn't be the defect's stable one anywhere in the gap, and at a high charge may include carriers that the host traps beside it. No molecular ion was calculated as an interstitial. The supercell has 72 atoms, and its images lie 9.9 Å apart. There, at one mean-value k-point, away from Γ, VASP relaxed 144 defect structures with PBEsol, and then, with r²SCAN, each defect's best at each charge that it held. A relaxation stops, often at its first step in the second functional, once it is predicted to gain under 4 meV more in the first or 8 meV in the second, and that gain is counted. One that runs out of steps may have up to 50 meV left. The size correction (after Kumagai and Oba) uses a static permittivity of 13 to 21 by axis.", "A limit is the Fermi level at which the first of these native defects costs nothing, and says nothing of whether a dopant dissolves or is shallow.", "Aligned by the mean electrostatic potential, HSE06's valence-band top lies 0.67 eV below r²SCAN's, and its conduction-band bottom 0.45 eV above r²SCAN's, whose gap is 2.86 eV with the supercell's settings. HSE06 can make a gap this wide too narrow, and both limits too hopeful. In our tests the limits were up to 0.7 eV too hopeful in main-group oxides and nitrides, and the gaps fell shortest in salts, while those of titanates and a tantalate were about right. The chemical potentials are bounded by the crystal's competing phases, calculated in our DFT code with r²SCAN at 0 K, and by O₂ at 1000 K and 1 bar, with free energies from CODATA and the NIST-JANAF tables. Any lower form of its own formula is ignored.", "The remaining notes are on the crystal's structure and ground state.", "In our tests on thirteen oxides of pentavalent V, the gap in r²SCAN was from 13% narrower than the measured one to 30% wider, and more often wider."], "values": {"host_band_gap_eV": 3.98, "p_type_limit_above_valence_band_eV": 2.57, "n_type_limit_below_conduction_band_eV": 0.42, "growth_for_these_limits": "the best for each doping"}, "structure": {"cell": {"a": 7.011, "c": 6.143}, "sites": [["Ca", "2a", 0, 0, 0], ["Zr", "2c", 0, 0.5, 0.25], ["V", "2b", 0, 0, 0.5], ["V", "2d", 0, 0.5, 0.75], ["O", "8i", 0.1964, 0, 0.6649], ["O", "8i", 0.3219, 0, 0.0612]], "relaxed_in": "r²SCAN", "starting_structure": "a calculated one from the Materials Project"}, "ground_state": {"method": "r²SCAN", "program": "our DFT code", "energy_above_hull_meV_per_atom": 0, "magnetic_order": "none"}, "notes_on_the_results": {"notes": ["p-type limit: 2.57 eV, counted from the valence-band top into the gap. With the Fermi level there, Zr on Ca (2+) costs nothing. This is in the growth that favours p-type doping most, with chemical potentials, counted from the elements at 0 K, of −6.51 eV for Ca, −9.03 eV for Zr, −6.22 eV for V and −1.10 eV for O, in equilibrium with O₂ gas at 1000 K and 1 bar, solid ZrO₂ from the Materials Project and solid Ca₂V₂O₇ from the Materials Project.", "In that growth, with the Fermi level at the valence-band top, the formation energies, in the order in which the donors would pin it, are −5.14 eV for Zr on Ca (2+), −4.83 eV for the VO₄ vacancy (3+), −4.55 eV for V on Ca (3+), −2.85 eV for V on Ca (2+, spin 1/2), −2.73 eV for the O vacancy (2+), −5.18 eV for interstitial V (4+, spin 1/2), −6.35 eV for interstitial V (5+), −1.25 eV for Zr on Ca (+, spin 1/2), −4.56 eV for Ca on O (4+), −4.11 eV for interstitial Zr (4+), −6.08 eV for Zr on O (6+), −4.65 eV for Zr on O (5+, spin 1/2), −5.57 eV for V on O (6+, spin 1/2), −5.71 eV for V on O (7+), −1.98 eV for Ca on O (3+, spin 1/2), −2.82 eV for V on O (5+, spin 1), −1.63 eV for interstitial Zr (3+, spin 1/2), −1.03 eV for interstitial Ca (2+), −1.69 eV for V on O (4+, spin 1/2), −0.62 eV for Zr on O (4+), 0.42 eV for V on O (3+, spin 1), 0.31 eV for the O vacancy (+, spin 1/2), 1.85 eV for Zr on O (3+, spin 1/2), 3.40 eV for O on V (3+), 1.23 eV for V on Zr (+), 2.64 eV for Ca on O (2+), 3.04 eV for V on O (2+, spin 3/2), 3.06 eV for O on V (2+, spin 1/2), 5.03 eV for Zr on O (2+), 5.14 eV for O on V (+), 6.21 eV for O on Ca (+, spin 1/2) and 6.81 eV for V on O (+, spin 1). Where a defect costs more at a greater charge, by these energies it never takes that charge with the Fermi level in the gap. Zr on Ca (2+) has 8 O at 2.12 to 2.33 Å, where Ca had 8 O at 2.29 to 2.48 Å.", "n-type limit: 0.42 eV, counted from the conduction-band bottom into the gap. With the Fermi level there, Ca on Zr (2−) costs nothing. This is in the growth that favours n-type doping most, with chemical potentials, counted from the elements at 0 K, of −5.91 eV for Ca, −7.33 eV for Zr, −3.98 eV for V and −1.95 eV for O, in equilibrium with solid ZrO₂ from the Materials Project, solid V₉O₁₇ and solid V₆O₁₃ from the Materials Project.", "In that growth, with the Fermi level at the conduction-band bottom, the formation energies, in the order in which the acceptors would pin it, are −0.84 eV for Ca on Zr (2−), 0.17 eV for the Ca vacancy (2−), 1.05 eV for the Zr vacancy (4−), 1.97 eV for O on Ca (4−), 2.88 eV for the V vacancy (5−), 1.37 eV for interstitial O (2−), 3.03 eV for the Zr vacancy (3−, spin 1/2), 3.11 eV for Ca on V (3−), 3.14 eV for O on Ca (3−, spin 1/2), 4.25 eV for the V vacancy (4−, spin 1/2), 6.62 eV for O on V (5−), 1.40 eV for Zr on V (−), 5.74 eV for O on Zr (4−), 5.98 eV for O on V (4−, spin 1/2), 3.15 eV for O on Ca (2−), 5.16 eV for O on Zr (3−, spin 1/2), 6.69 eV for O on V (3−), 2.59 eV for interstitial O (−, spin 1/2), 5.46 eV for Ca on V (2−, spin 1/2), 7.08 eV for O on Zr (2−), 3.77 eV for the Ca vacancy (−, spin 1/2), 7.77 eV for O on V (2−, spin 1/2), 5.15 eV for O on Ca (−, spin 1/2), 9.51 eV for O on Zr (−, spin 1/2) and 9.71 eV for O on V (−). Where a defect costs more at a greater charge, by these energies it never takes that charge with the Fermi level in the gap. Ca on Zr (2−) has 8 O at 2.34 to 2.49 Å, where Zr had 8 O at 2.19 to 2.28 Å.", "O on Ca (2+), O on Zr (2+) and O on Zr (+) are left out, since each doesn't hold that charge here, and takes electrons from the valence band or from distant atoms. O on Zr (6−), O on Zr (5−), O on V (7−), O on V (6−), Ca on O (2−), Ca on O (−), Zr on O (2−), Zr on O (−) and V on O (−) are left out, since each doesn't hold that charge here, and gives electrons to the conduction band or to distant atoms. Whether a defect holds a charge was tested only in PBEsol or r²SCAN, so a state that is left out might be held with the Fermi level between r²SCAN's band edge and HSE06's. The n-type limit lies beyond r²SCAN's own band edge, so such a state could pin the Fermi level sooner. A hole or an electron in a wide orbital that is made of a band's own states is taken to move with that band's edge from r²SCAN to HSE06. The formation energies above include that change, which is 0.67 eV for O on Ca (+, spin 1/2), 0.90 eV for Ca on O (2+), 0.45 eV for Zr on Ca (+, spin 1/2) and 0.67 eV for the Ca vacancy (−, spin 1/2)."]}, "run_times": {"this_property": ["Our DFT code, r²SCAN single point (12 atoms, 4×4×4 k-mesh): 4 s on 4 vCPUs (AMD EPYC 9R45).", "Our DFT code, HSE06 single point with band energies (12 atoms, 4×4×4 k-mesh, bands at 1 k-point): 28 s on 16 vCPUs (AMD EPYC).", "Our DFT code, r²SCAN single point with band energies (12 atoms, 5×5×5 k-mesh, bands at 4 k-points): 8 s on 4 vCPUs (AMD EPYC).", "Our DFT code, r²SCAN DFPT Γ-point phonons, permittivity and Born charges with their ground state (12 atoms, 5×5×5 k-mesh, further k-points of its own for the field's response): 1.8 min on 4 vCPUs (Intel Xeon Platinum 8488C).", "pydefect, finite-size charge corrections, 208 runs: 2 to 3 s each on 4 vCPUs, summing to 8.2 min.", "Its runs, timed or not, include those on the perfect crystal, and any on an element, but not those behind its hull of competing phases."]}}